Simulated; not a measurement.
{"formula": "MgZr2Ru5B2", "space_group": "P4/mbm", "property": "electric field gradients and quadrupole couplings", "method": {"name": "r²SCAN", "program": "dft", "known_error": "In our tests on 74 crystals, 83 quadrupole couplings of various elements lay typically 10% from the measured ones, and within 25% four times in five, though small ones can be far off."}, "notes": ["The gradients are for atoms at rest. Vzz is the tensor's principal value of largest size. A coupling is the size of eQVzz/h, for the isotope's tabulated quadrupole moment Q (Stone, IAEA, INDC(NDS)-0833, 2021). A site's number counts its element's sites in the structure's order."], "caution": "Some of these results are doubtful; see the notes after them.", "structure": {"cell": {"a": 9.368, "c": 3.103}, "sites": [["Mg", "2a", 0, 0, 0], ["Zr", "4g", 0.1752, 0.6752, 0], ["Ru", "2c", 0, 0.5, 0.5], ["Ru", "8j", 0.072, 0.2193, 0.5], ["B", "4g", 0.3748, 0.8748, 0]], "relaxed_in": "r²SCAN", "starting_structure": "a calculated one from the Alexandria database"}, "values": {"sites": {"Mg": {"Vzz_1e21_V_per_m2": -0.32, "asymmetry": 0.0, "isotope": "25Mg", "quadrupole_coupling_size_MHz": 1.56, "highest_NQR_line_MHz": 0.468}, "Zr": {"Vzz_1e21_V_per_m2": 5.59, "asymmetry": 0.35, "isotope": "91Zr", "quadrupole_coupling_size_MHz": 23.8, "highest_NQR_line_MHz": 6.97}, "Ru1": {"Vzz_1e21_V_per_m2": -8.74, "asymmetry": 0.34, "isotope": "101Ru", "quadrupole_coupling_size_MHz": 97.3, "highest_NQR_line_MHz": 28.5}, "Ru2": {"Vzz_1e21_V_per_m2": 2.74, "asymmetry": 0.63, "isotope": "101Ru", "quadrupole_coupling_size_MHz": 30.4, "highest_NQR_line_MHz": 8.56}, "B": {"Vzz_1e21_V_per_m2": 0.24, "asymmetry": 0.4, "Vzz_axis": "at right angles to c", "isotope": "11B", "quadrupole_coupling_size_MHz": 0.234, "highest_NQR_line_MHz": 0.12}}}, "ground_state": {"method": "r²SCAN", "program": "dft", "energy_above_hull_meV_per_atom": 17, "magnetic_order": "none"}, "notes_on_the_results": {"notes": ["By Löwdin's projections, B's p orbital along the axis of Vzz holds 0.87 electrons, and the two across it 0.87 each on average. These counts move charge from anions to cations, so they compare only between sites with like neighbours, and to about 0.03 electron. In our tests an imbalance of under 0.2 electron followed the gradient poorly.", "At Mg, Zr, Ru1 and Ru2, a coarser mesh of k-points may change the gradient by up to a quarter, or by 0.04 × 10²¹ V/m² where it is small."]}, "run_times": {"this_property": ["r²SCAN single point with electric field gradients, 2 runs (20 atoms): 12 s (324 k-points) and 20 s (700 k-points) on 16 vCPUs (Intel Xeon).", "r²SCAN single point (20 atoms, 324 k-points): 30 s on 16 vCPUs (Intel Xeon).", "Together these used 17 vCPU-minutes."]}}